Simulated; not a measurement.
{"formula": "NiFe2O4", "space_group": "Imma", "property": "the phonon spectrum, its stability, and the vibrational entropy and zero-point energy", "method": {"name": "harmonic phonons, starting from the crystal as relaxed in r²SCAN+U (U = 2.4 eV on Ni and 2.5 eV on Fe)", "program": "dft", "settings": {"functional": "r2SCAN+U"}, "run_in": "r²SCAN+U", "as_run": ["The LO–TO splitting is from Born charges and ε∞ found by perturbation theory with PBEsol+U, on the crystal as relaxed in that, with a U of 3.5 eV on Fe and 6.2 eV on Ni."], "by_quantity": ["standard entropy: r²SCAN+U, harmonic, at 298 K", "heat capacity: r²SCAN+U, harmonic, at constant volume, at 298 K", "highest phonon at Γ without LO–TO splitting: r²SCAN+U, harmonic"], "in_general": "Force constants come from frozen waves, after relaxing the crystal again if the functional is another, and the LO–TO splitting from Born charges. Anharmonicity is left out, so a structure that heat keeps stable can have imaginary modes. Soft modes depend strongly on the cell, and therefore on the functional. Nine in ten simple crystals' entropies lie within 6% of measured ones (76 tests; CRC Handbook; Robie and Hemingway, 1995). The DFT code gives the forces and Born charges. Our own scripts find the force constants and frequencies at the calculated wavevectors. phonopy interpolates between them, and the scripts sum over its modes.", "caveats": ["The real crystal is a cubic inverse spinel, with Ni and Fe mixed on the octahedral sites. This is an ordered model of it, in Imma, whose a and b axes lie at 45° to the cube's."]}, "notes": ["Dispersion: every mode's frequency in cm⁻¹ along three lines from Γ, in the reciprocal axes of the conventional cell, up to the wave that doubles the primitive cell. A point with * is interpolated. At ζ = 0 the modes have the field of a long wave along that line."], "values": {"has_no_imaginary_phonon_by_r²SCAN+U": true, "lowest_optical_phonon_at_Γ_(negative_if_imaginary)_by_r²SCAN+U_in_cm⁻¹": 149, "highest_phonon_at_Γ_without_the_LO_shift_by_r²SCAN+U_in_cm⁻¹": 701, "lowest_phonon_among_the_waves_that_double_the_cell_(negative_if_imaginary)_by_r²SCAN+U_in_cm⁻¹": 100, "most_imaginary_phonon_(negative_or_0_if_there_is_none)_by_r²SCAN+U_in_cm⁻¹": 0, "top_of_the_phonon_spectrum_by_r²SCAN+U_in_cm⁻¹": 701, "mean_phonon_frequency_by_r²SCAN+U_in_cm⁻¹": 363, "ratio_of_the_lowest_phonon_gap's_upper_edge_to_its_lower_(1_if_there_is_no_gap)_by_r²SCAN+U": 1.06, "zero-point_energy_by_r²SCAN+U_in_meV_per_atom": 67.5, "vibrational_entropy_at_298_K_by_r²SCAN+U_in_J/(K·mol_of_atoms)": 17.2, "harmonic_heat_capacity_at_298_K_by_r²SCAN+U_in_J/(K·mol_of_atoms)": 19.1}, "structure": {"cell": {"a": 5.931, "b": 5.904, "c": 8.333}, "sites": [["Ni", "4a", 0, 0, 0], ["Fe", "4c", 0.25, 0.25, 0.25], ["Fe", "4e", 0, 0.25, 0.6211], ["O", "8h", 0, 0.0145, 0.2481], ["O", "8i", 0.2411, 0.25, 0.0095]], "relaxed_in": "r²SCAN+U (U = 2.4 eV on Ni and 2.5 eV on Fe)", "starting_structure": "a calculated one from the Materials Project"}, "notes_on_the_results": {"notes": ["Harmonic phonons with r²SCAN+U, by frozen waves at 5 distinct wavevectors, interpolated by phonopy from a superlattice that is at least 11 Å across. The LO–TO splitting is from Born charges and ε∞ found by perturbation theory with PBEsol+U, on the crystal as relaxed in that, with a U of 3.5 eV on Fe and 6.2 eV on Ni.", "Stability: no mode is imaginary at the wavevectors that were calculated, and the interpolation finds none between them, though it can miss a weak instability to a uniform strain.", "At Γ the optical modes are at 149, 151, 159, 173, 184, 198, 208, 214, 219, 219, 228, 315, 324, 332, 332, 337, 339, 347, 348, 351, 367, 371, 379, 384, 395, 405, 469, 472, 477, 482, 489, 543, 558, 565, 571, 580, 604, 680 and 701 cm⁻¹. That is without the field of a longitudinal wave, which raises no mode above the highest. No mode elsewhere is higher.", "On the zone's boundary, where a wave doubles the cell, the lowest mode at each point is 100 cm⁻¹ at q = (0, 1/2, 1/2), 106 cm⁻¹ at q = (1/2, 0, 1/2), 125 cm⁻¹ at q = (0, 0, 1) and 129 cm⁻¹ at q = (1/2, 1/2, 0). The softest has 56% of its kinetic energy on Fe, 25% on O and 19% on Ni. Here q is in the reciprocal axes of the conventional cell.", "Branches, with each element's share of their kinetic energy: 34 from 0 to 512 cm⁻¹ (50% O, 33% Fe, 18% Ni); 8 from 543 to 701 cm⁻¹ (89% O, 10% Fe). The gap between them is 31 cm⁻¹ wide, and the frequency of its upper edge is 1.06 times that of its lower edge.", "The mean frequency is 363 cm⁻¹. By element it is 234 for Ni, 259 for Fe and 447 for O. At 298 K the root-mean-square displacement along one axis, averaged over all directions, is 0.064 Å for Ni, 0.064 Å for Fe and 0.071 Å for O.", "The zero-point energy is 67.5 meV per atom, and the vibrational free energy, with it, is 45 meV per atom at 298 K, −34 at 600 K and −195 at 1000 K. At 298 K the entropy is 17.2 and the heat capacity at constant volume 19.1 J/(K·mol of atoms), which is 77% of 3R. These leave out anharmonicity, thermal expansion and the spins' part.", "Along (ζ, 0, 0), ζ = 0: 0 (×3), 149, 153, 159, 177, 184, 198, 208, 214, 219, 220, 228, 315, 324, 332, 337, 339, 341, 347, 348, 367, 371, 379, 384, 395, 399, 446, 469, 472, 477, 482, 489, 543, 558, 565, 580, 604, 670, 680, 701; ζ = 1/2*: 94, 114, 136, 154, 154, 183, 186, 193, 194, 201, 217, 239, 265, 290, 299, 300, 303, 320, 327, 343, 345, 358, 373, 374, 380, 388, 388, 424, 454, 456, 461, 467, 480, 510, 544, 553, 562, 567, 642, 668, 669, 691; ζ = 1: 125, 132, 135, 138, 170, 174, 190, 194, 205, 211, 232, 236, 243, 260, 288, 296, 311, 320, 335, 336, 345, 355, 387, 396, 401, 403, 403, 429, 431, 432, 469, 473, 477, 495, 544, 546, 558, 599, 653, 655, 661, 684.", "Along (0, ζ, 0), ζ = 0: 0 (×3), 149, 151, 161, 173, 187, 198, 208, 214, 219, 220, 228, 315, 324, 332, 332, 337, 339, 347, 348, 351, 367, 379, 384, 393, 405, 422, 469, 472, 477, 482, 489, 558, 565, 571, 580, 604, 657, 680, 701; ζ = 1/2*: 90, 109, 148, 157, 163, 164, 171, 179, 188, 208, 209, 231, 253, 274, 300, 302, 302, 335, 341, 345, 353, 359, 364, 366, 384, 389, 401, 409, 446, 454, 462, 472, 486, 492, 555, 556, 566, 600, 610, 664, 665, 697; ζ = 1: 125, 132, 135, 138, 170, 174, 190, 194, 205, 211, 232, 236, 243, 260, 288, 296, 311, 320, 335, 336, 345, 355, 387, 396, 401, 403, 403, 429, 431, 432, 469, 473, 477, 495, 544, 546, 558, 599, 653, 655, 661, 684.", "Along (0, 0, ζ), ζ = 0: 0 (×3), 149, 151, 159, 173, 184, 198, 208, 214, 219, 220, 233, 315, 324, 332, 332, 337, 339, 347, 348, 351, 371, 375, 384, 395, 405, 435, 469, 472, 478, 482, 489, 543, 565, 571, 580, 604, 660, 689, 701; ζ = 1/2*: 81, 86, 142, 150, 151, 162, 177, 178, 198, 209, 214, 214, 215, 269, 318, 321, 326, 330, 338, 341, 343, 355, 360, 365, 384, 391, 400, 407, 449, 460, 465, 469, 477, 492, 543, 559, 566, 602, 607, 657, 680, 699; ζ = 1: 125, 132, 135, 138, 170, 174, 190, 194, 205, 211, 232, 236, 243, 260, 288, 296, 311, 320, 335, 336, 345, 355, 387, 396, 401, 403, 403, 429, 431, 432, 469, 473, 477, 495, 544, 546, 558, 599, 653, 655, 661, 684."]}, "run_times": {"this_calculation": ["r²SCAN+U single point (14 atoms, 6×6×6 k-mesh, spin-polarised): 65 s on 4 vCPUs (Intel Xeon).", "r²SCAN+U single point, 64 runs (spin-polarised): from 56 s (14 atoms, 6×6×6 k-mesh) to 8.4 min (28 atoms, 108 k-points) on 16 vCPUs, summing to 3.7 h.", "PBEsol+U single point, 2 runs (14 atoms, spin-polarised): 13 s (4×4×4 k-mesh) and 33 s (300 k-points) on 4 vCPUs (Intel Xeon).", "PBEsol+U relaxation (14 atoms, 4×4×4 k-mesh, spin-polarised, 5 steps): 46 s on 4 vCPUs (Intel Xeon).", "PBEsol+U single point with band energies (14 atoms, 300 k-points, bands at 93 k-points, spin-polarised): 15 s on 16 vCPUs (Intel Xeon).", "PBEsol+U single point with band energies (14 atoms, 300 k-points, bands at 4 k-points, spin-polarised): 38 s on 4 vCPUs (Intel Xeon).", "PBEsol+U DFPT permittivity and Born charges with their ground state (14 atoms, 5×5×5 k-mesh, 6×6×6 k-mesh for the field's response in a reduced basis, spin-polarised): 3.5 min on 16 vCPUs (Intel Xeon).", "phonopy, phonon spectrum and thermal properties from given force constants (14 atoms): 6 s on 4 vCPUs (AMD EPYC).", "phonopy, phonon dispersion from given force constants (14 atoms): 2 s on 4 vCPUs (AMD EPYC).", "Together these used 60 vCPU-hours."]}}